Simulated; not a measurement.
{"formula": "C6H16CaN14O10", "space_group": "P-1", "property": "relaxed structure and formation energy", "method": {"name": "r²SCAN+rVV10", "program": "dft", "known_error": "On molecular and organic crystals with hydrogen in our tests, none with a Hubbard U, it put 14 formation energies 0.1 eV per atom below their measured enthalpies, and made volumes 5% too small, on average. Its competing phases and elements may have used any of our builds. Put on one zero, their energies agreed within 0.13 meV per atom in nine of ten, but about one magnetic run in fifty ended in another state."}, "notes": ["The hull is built from a list of measured and predicted phases of these elements, in the same method. Most of those were relaxed by a learned potential and then loosely by DFT, which in a few left the potential's cell as it was.", "The formation energy leaves out zero-point energy, which matters with so much hydrogen.", "The cohesive energy is relative to free atoms, and not to free molecules.", "An organic compound can lie far above the hull and still keep, since its bonds change only over high barriers.", "The groups are judged by their atoms' distances, and leave out bonds to metals.", "A label such as C1 counts that element's sites, in the structure's order.", "The formation energy is relative to fcc Ca, graphite, O₂ molecules, N₂ molecules and H₂ molecules.", "Our list of phases has no other structure of this formula, so none was compared."], "caution": "Some of these results are doubtful; see the notes after them.", "structure": {"cell": {"a": 5.561, "b": 9.204, "c": 10.007, "alpha": 102.26, "beta": 97.89, "gamma": 104.74}, "sites": [["Ca", "1a", 0, 0, 0], ["C", "2i", 0.0198, 0.3455, 0.6702], ["C", "2i", 0.2688, 0.3887, 0.7539], ["C", "2i", 0.3267, 0.8084, 0.4503], ["O", "2i", 0.0525, 0.7608, 0.0065], ["O", "2i", 0.1104, 0.8063, 0.3683], ["O", "2i", 0.1172, 0.2684, 0.3935], ["O", "2i", 0.186, 0.9762, 0.7994], ["O", "2i", 0.411, 0.1356, 0.1302], ["N", "2i", 0.1073, 0.5693, 0.3803], ["N", "2i", 0.3302, 0.6689, 0.4592], ["N", "2i", 0.3666, 0.4876, 0.1275], ["N", "2i", 0.3735, 0.282, 0.7879], ["N", "2i", 0.3986, 0.637, 0.1378], ["N", "2i", 0.4277, 0.5327, 0.8051], ["N", "2i", 0.48, 0.0613, 0.487], ["H", "2i", 0.0918, 0.3321, 0.0409], ["H", "2i", 0.0674, 0.8946, 0.7196], ["H", "2i", 0.0986, 0.3667, 0.3774], ["H", "2i", 0.1835, 0.722, 0.0507], ["H", "2i", 0.2384, 0.0759, 0.7745], ["H", "2i", 0.2984, 0.2847, 0.4176], ["H", "2i", 0.4888, 0.2483, 0.1595], ["H", "2i", 0.4509, 0.9088, 0.8462]], "relaxed_in": "r²SCAN+rVV10", "before_relaxation": {"source": "a measured one from the Crystallography Open Database", "space_group": "P-1", "cell": {"a": 5.563, "b": 9.232, "c": 10.453, "alpha": 102.79, "beta": 98.21, "gamma": 104.55}, "sites": [["Ca", "1a", 0, 0, 0], ["C", "2i", 0.0239, 0.3467, 0.6705], ["C", "2i", 0.2734, 0.3878, 0.7538], ["C", "2i", 0.3231, 0.8067, 0.4484], ["O", "2i", 0.0535, 0.7665, 0.0056], ["O", "2i", 0.1086, 0.8069, 0.3695], ["O", "2i", 0.1111, 0.2626, 0.3887], ["O", "2i", 0.1794, 0.9802, 0.8106], ["O", "2i", 0.4027, 0.1329, 0.1265], ["N", "2i", 0.0984, 0.5667, 0.3781], ["N", "2i", 0.328, 0.6697, 0.4564], ["N", "2i", 0.3618, 0.4892, 0.1266], ["N", "2i", 0.3745, 0.2806, 0.7875], ["N", "2i", 0.3954, 0.6385, 0.138], ["N", "2i", 0.4335, 0.5322, 0.8054], ["N", "2i", 0.4783, 0.0602, 0.4865], ["H", "2i", 0.0618, 0.3192, 0.03], ["H", "2i", 0.0862, 0.9124, 0.7406], ["H", "2i", 0.0908, 0.3517, 0.3933], ["H", "2i", 0.18, 0.75, 0.0496], ["H", "2i", 0.2376, 0.0651, 0.7912], ["H", "2i", 0.268, 0.2724, 0.4135], ["H", "2i", 0.4596, 0.2311, 0.1569], ["H", "2i", 0.4817, 0.9077, 0.8517]]}}, "values": {"formation_energy_eV_per_atom": -0.546, "energy_above_hull_meV_per_atom": 262, "cohesive_energy_eV_per_atom": 4.41, "band_gap_eV": 1.65, "gap_is_direct": false, "least_direct_gap_eV": 1.69, "density_g_per_cm3": 1.7, "volume_Å3_per_atom": 10.09, "magnetic_order": "none", "covalent_groups_of_non_metals_per_formula_unit": {"C6N14O2": 1, "H2O": 8}, "dimensions_of_bonding": 0, "is_polar": false, "nearest_neighbours_Å": {"O–H": 0.97, "N–N": 1.28, "C–N": 1.31, "C–O": 1.34, "Ca–O": 2.31}, "neighbours": {"Ca": "6 O (2 at 2.31, 2 at 2.35 and 2 at 2.38 Å) [CaO₆ octahedron, angles 86 to 94°]", "C1": "1 N at 1.31 Å, 1 O at 1.34 Å and 1 C at 1.43 Å", "C2": "2 N at 1.34 Å and 1 C at 1.43 Å", "C3": "2 N at 1.31 and 1.35 Å and 1 O at 1.35 Å", "O1, O4 and O5": "2 H at 0.98 to 0.99 Å (105 to 111° apart) and 1 Ca at 2.31 to 2.38 Å", "O2": "2 C at 1.34 and 1.35 Å (102° apart)", "O3": "2 H at 0.97 and 0.98 Å (105° apart)", "N1, N2, N4, N6 and N7": "1 C at 1.31 to 1.35 Å and 1 N at 1.28 to 1.36 Å (C–N–N 104 to 113°)", "N3 and N5": "2 N at 1.32 Å (109 to 110° apart)", "H1, H3, H4, H5 and H7": "1 O at 0.98 to 0.99 Å, facing 1 N at 1.77 to 1.89 Å (O–H···N 162 to 175°)", "H2": "1 O at 0.99 Å, facing 1 O at 1.66 Å (O–H···O 167°)", "H6": "1 O at 0.97 Å, facing 1 N at 2.14 Å (O–H···N 160°)", "H8": "1 O at 0.98 Å, facing 1 O at 1.78 Å (O–H···O 176°)"}, "lowest_mixture_of_other_formulas": [{"formula": "NH4CH2O2N", "space_group": "Ibam", "share_of_atoms": 0.38, "formation_energy_eV_per_atom": -0.731, "structure_is_from": "the Materials Project"}, {"formula": "NH4HCO3", "space_group": "Pccn", "share_of_atoms": 0.266, "formation_energy_eV_per_atom": -0.965, "structure_is_from": "the Materials Project"}, {"formula": "N2", "space_group": "P4_2/mnm", "share_of_atoms": 0.202, "formation_energy_eV_per_atom": -0.047, "structure_is_from": "the Materials Project"}, {"formula": "CaCO3", "space_group": "Pnma", "share_of_atoms": 0.106, "formation_energy_eV_per_atom": -2.484, "structure_is_from": "the Materials Project"}, {"formula": "C", "share_of_atoms": 0.045}], "energy_above_that_mixture_meV_per_atom": 262}, "measured": ["Measured at 116 K: a = 5.563 Å, b = 9.232 Å, c = 10.453 Å, α = 102.79°, β = 98.21° and γ = 104.55° (Zhang et al., Dalton Transactions, 2023; COD 7713695). The relaxed volume is 4.3% smaller. In the measured cell, the relaxed fractional coordinates put every atom but H within 0.13 Å of its measured place, and every H within 0.27 Å. A measured place of H is often rough, above all where it was found with X-rays, which hardly see H and put it too near the atom that it is bonded to.", "Measured: volume 10.54 Å³/atom (116 K, diffraction)."], "notes_on_the_results": {"notes": ["DFT reaches this structure both by itself and after a learned potential has taken the relaxation's first steps. No distortion of lower symmetry was looked for, except any that an order of spins or orbitals brings, so the crystal may be unstable against one.", "The strongest bonds, judged by their lengths, form separate C₆O₂N₁₄, CaO₆H₁₂ and H₂O groups, and the shortest contact between those is O–H at 1.66 Å. Between atoms other than H it is O–O at 2.64 Å.", "The relaxed crystal is itself among the listed phases, and the Materials Project or the COD lists a sample in its space group.", "No moments survive from a start with parallel spins.", "The band gap is indirect, from the zone-boundary point k = (0, 0, 0.5) to the zone-boundary point k = (0.5, 0, −0.5). The least direct gap lies at the zone-boundary point k = (0, 0, 0.5). Here k is in the reciprocal axes of the conventional cell.", "In our tests on crystals of molecules, so narrow a gap in r²SCAN+rVV10 was typically 25 to 40% narrower than HSE06's, which may itself be too narrow."]}, "run_times": {"relaxation_and_ground_state": ["The learned potential PET-MAD, first guess at the structure, which DFT may not use (47 atoms): 33 s on 4 vCPUs (AMD EPYC).", "r²SCAN+rVV10 single point, 2 runs (47 atoms, 24 k-points, spin-polarised): 11 to 12 s each on 16 vCPUs (AMD EPYC).", "r²SCAN+rVV10 relaxation, 4 runs (47 atoms): from 15 s (16 k-points, 7 steps) to 29 s (24 k-points, 13 steps) on 16 vCPUs (AMD EPYC), summing to 80 s.", "r²SCAN+rVV10 single point with band energies, 2 runs (47 atoms, 24 k-points): 11 s (bands at 14 k-points) and 16 s (bands at 69 k-points) on 16 vCPUs (AMD EPYC).", "Together these used 37 vCPU-minutes."]}}